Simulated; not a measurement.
{"formula": "Mo2Cr", "space_group": "Cmcm", "property": "orbital make-up of the electronic states", "method": {"name": "r²SCAN, with Löwdin's projections of the states", "program": "our DFT code", "known_error": "In our tests on 61 crystals, our DFT code and VASP agreed within 0.05 eV on a centre and 1 point on a share nine times in ten, but another choice of orbitals often changes a share by 10 to 60% of itself, and typically moves a centre by 0.1 eV, or by 0.3 for an early metal's d and 0.7 for a metal's p."}, "notes": ["Our DFT code projects the states on free atoms' orbitals, made orthogonal by Löwdin's method, and our own script averages over energy, so counts and shares are approximate.", "A shell's centre is the mean energy of the middle 80% of its filled states, over all its element's atoms, and its marks are the means around their 10% and 90% points. Its count includes its share of the bonds, so a formally empty shell has one too.", "Energies are from the Fermi level, and states are counted down to −17 eV. A shell may have gaps between its marks, so its centre is a mean and needn't be a level. Weight in a distant band can pull a mark far out, and the centre too.", "Densities of states are of both spins, and are converged to about 5%, except beside narrow peaks and in dips. Those at the Fermi level are averaged over about 0.1 eV, so beside a steep edge they take in its tail.", "The rest of the states lies in shells that aren't named, such as most elements' outer s, or in no orbital, as between the atoms. Most metals' empty p shells aren't projected on, so their neighbours' counts and shares take in part of that weight.", "The remaining notes are on the crystal's structure and ground state.", "r²SCAN puts the magnetic metals Cr, Fe and Co too low in energy beside many of their compounds, so one that has been made can seem unstable, most of all where that element is among its competing phases.", "r²SCAN can give a metal moments that are too large, or that the real one lacks, and can choose the wrong order."], "structure": {"cell": {"a": 3.079, "b": 12.996, "c": 4.344}, "sites": [["Mo", "4c", 0, 0.081, 0.25], ["Mo", "4c", 0, 0.7492, 0.25], ["Cr", "4c", 0, 0.4191, 0.25]], "relaxed_in": "r²SCAN", "starting_structure": "a calculated one from the Alexandria database"}, "values": {"filled_shells": {"Mo 4d": {"electrons_per_atom": 5.2, "centre_eV": -2.91, "lower_mark_eV": -4.7, "upper_mark_eV": -1.1}, "Cr 3d": {"electrons_per_atom": 5.1, "centre_eV": -2.29, "lower_mark_eV": -4.1, "upper_mark_eV": -0.8}}, "states_at_the_fermi_level_per_eV_per_atom": 0.39, "mean_states_per_eV_per_atom_in_ranges_from_the_fermi_level": {"−1.5 to 0 eV": 0.8, "−0.3 to 0 eV": 0.42, "0 to 0.3 eV": 0.46, "0 to 1.5 eV": 1.17}, "shares_at_the_fermi_level_percent": {"Mo 4d": 53, "Cr 3d": 31, "the rest": 16}, "states_at_the_fermi_level_per_eV_per_atom_of_its_element": {"Mo 4d": 0.31, "Cr 3d": 0.36}}, "ground_state": {"method": "r²SCAN", "program": "our DFT code", "energy_above_hull_meV_per_atom": 143, "magnetic_order": "antiferromagnetic"}, "notes_on_the_results": {"notes": ["Within 1.5 eV of the Fermi level the density of states, per eV and atom and averaged over about 0.1 eV, is highest (1.65) at +0.95 eV. Within 1.5 eV of the Fermi level it is lowest (0.39) at −0.05 eV."]}, "run_times": {"this_property": ["Our DFT code, r²SCAN single point with density of states (12 atoms, 288 k-points, 1,575-point k-mesh for the density of states, spin-polarised): 45 s on 16 vCPUs (AMD EPYC)."]}}